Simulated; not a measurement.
{"formula": "SrCdGe", "space_group": "Pnma", "property": "Seebeck coefficient against doping and temperature", "of": {"carriers": "electrons"}, "method": {"name": "Boltzmann equation at a constant relaxation time, on HSE06's bands with spin–orbit coupling, as our own script fitted them to its levels and r²SCAN's", "program": "The DFT code and BoltzTraP2 26.3.1", "known_error": "In our tests on five undoped semimetals at 300 K, it had the wrong sign in two, and missed the measured coefficients by 8 to 79 μV/K, while it gave another, Fe₂VAl, a false gap of about 1 eV. In later tests with the DFT code on ScAs and WSi₂, whose bands overlap by over 1 eV, it had the right signs, and missed their small coefficients by up to 7 μV/K. Our only test on a doped crystal whose bands overlap by over 0.1 eV in r²SCAN was Cu₃SbSe₄, which is really a semiconductor, and there it missed measured coefficients by up to 370 μV/K. Our checks add no k-points between the lines that a note describes, so a value can occasionally be off by several times what they show, above all where many bands cross near an edge, as in a supercell."}, "notes": ["Each mass is that of one parabolic band with as many electrons and the same conductivity or Seebeck coefficient. Those are of the electrons alone, and count the undoped crystal's own among them.", "The values without an axis are for grains of all orientations side by side.", "While one sign of carrier conducts, the coefficient depends on how the relaxation time changes with energy, and not on its length. The second set of values has scattering in proportion to the density of states, which in doped crystals missed measurements by more, nearly always falling short, and sometimes had the wrong sign. Among undoped semimetals it had the measured sign in CoSi, NbP, NbAs, TaAs and ScAs, but on r²SCAN's bands not in Fe₂VAl.", "Doping only moves the Fermi level in the static crystal's bands, which is crude at 10²¹ per cm³. Phonon drag and polarons are left out, and whether the crystal can be so doped or so heated isn't calculated."], "caution": "Some of these results are doubtful; see the notes after them.", "values": {"net_doping_per_cm3": [1e+18, 1e+19, 1e+20, 1e+21], "seebeck_coefficient_microvolt_per_K": {"300 K": [-29, -31, -43, -38], "600 K": [-41, -44, -65, -69], "900 K": [-43, -45, -67, -91]}, "seebeck_coefficient_with_scattering_by_density_of_states_microvolt_per_K": {"300 K": [26, 25, 6, -23], "600 K": [20, 20, 9, -33], "900 K": [20, 19, 11, -33]}, "seebeck_coefficient_by_axis_microvolt_per_K": {"a": {"300 K": [12, 12, 5, -39], "600 K": [15, 14, -2, -69], "900 K": [23, 21, 3, -84]}, "b": {"300 K": [-47, -49, -58, -42], "600 K": [-63, -66, -87, -75], "900 K": [-63, -66, -89, -98]}, "c": {"300 K": [null, null, null, -35], "600 K": [null, null, null, -65], "900 K": [-56, -58, -77, -86]}}, "conductivity_over_relaxation_time_1e18_per_ohm_m_s": {"300 K": [17, 17, 20, 71], "600 K": [21, 21, 23, 70], "900 K": [26, 26, 28, 68]}, "conductivity_over_relaxation_time_by_axis_1e18_per_ohm_m_s": {"a": {"300 K": [12, 11, 11, 23], "600 K": [13, 13, 13, 24], "900 K": [16, 16, 15, 24]}, "b": {"300 K": [16, 17, 21, 88], "600 K": [20, 21, 24, 86], "900 K": [27, 28, 30, 83]}, "c": {"300 K": [null, null, null, 100], "600 K": [null, null, null, 100], "900 K": [36, 36, 39, 96]}}, "undoped_seebeck_coefficient_microvolt_per_K": {"300 K": -29, "600 K": -41, "900 K": -42}, "undoped_seebeck_coefficient_with_scattering_by_density_of_states_microvolt_per_K": {"300 K": 27, "600 K": 21, "900 K": 20}, "undoped_seebeck_coefficient_by_axis_microvolt_per_K": {"a": {"300 K": 12, "600 K": 16, "900 K": 23}, "b": {"300 K": -47, "600 K": -62, "900 K": -63}, "c": {"300 K": null, "600 K": null, "900 K": -56}}, "undoped_conductivity_over_relaxation_time_1e18_per_ohm_m_s": {"300 K": 17, "600 K": 20, "900 K": 26}, "undoped_conductivity_over_relaxation_time_by_axis_1e18_per_ohm_m_s": {"a": {"300 K": 12, "600 K": 13, "900 K": 16}, "b": {"300 K": 16, "600 K": 20, "900 K": 27}, "c": {"300 K": null, "600 K": null, "900 K": 36}}, "undoped_carriers_of_each_sign_per_cm3": {"300 K": 8.3e+19, "600 K": 1.2e+20, "900 K": 1.7e+20}, "fermi_level_above_the_conduction_band_bottom_eV": {"300 K": [0.13, 0.13, 0.16, 0.35], "600 K": [0.11, 0.11, 0.14, 0.34], "900 K": [0.09, 0.1, 0.13, 0.32]}, "conductivity_mass_in_electron_masses": {"300 K": [0.25, 0.25, 0.28, 0.39], "600 K": [0.3, 0.3, 0.32, 0.41], "900 K": [0.35, 0.35, 0.36, 0.43]}, "seebeck_mass_in_electron_masses": {"300 K": [0.76, 0.78, 0.91, 1.3], "600 K": [0.94, 0.95, 1.0, 1.2], "900 K": [1.1, 1.1, 1.1, 1.2]}, "highest_power_factor_over_relaxation_time_1e10_W_per_m_K2_s": {"300 K": 12, "600 K": 35, "900 K": 56}, "doping_at_that_power_factor_per_cm3": {"300 K": 7e+20, "600 K": 8e+20, "900 K": 1e+21}, "seebeck_coefficient_at_that_power_factor_microvolt_per_K": {"300 K": -50, "600 K": -77, "900 K": -91}, "with_a_coefficient_of_at_least_100_microvolt_per_K": {"highest_power_factor_over_relaxation_time_1e10_W_per_m_K2_s": {"900 K": 51}, "doping_at_that_power_factor_per_cm3": {"900 K": 7e+20}, "seebeck_coefficient_at_that_power_factor_microvolt_per_K": {"900 K": -100}}, "overlap_of_these_bands_eV": 0.23}, "structure": {"cell": {"a": 7.851, "b": 4.645, "c": 8.429}, "sites": [["Sr", "4c", 0.0114, 0.25, 0.1918], ["Cd", "4c", 0.1582, 0.25, 0.5711], ["Ge", "4c", 0.2801, 0.25, 0.8948]], "relaxed_in": "r²SCAN", "starting_structure": "a calculated one from the Materials Project"}, "ground_state": {"method": "r²SCAN", "program": "dft", "energy_above_hull_meV_per_atom": 0, "magnetic_order": "none"}, "notes_on_the_results": {"notes": ["The bands are r²SCAN's, corrected by a fit to HSE06's own levels at 50 k-points. Near the edges the fit misses a point that is left out of it by about 19 meV, on average.", "The bands have an overlap of 0.23 eV, against an overlap of 0.26 eV in r²SCAN with spin–orbit coupling. A narrow gap or an overlap can change much with the method, and these results with it. HSE06 was made self-consistent on a thin k-mesh, which can widen a narrow gap by about 0.05 eV.", "Within 0.3 eV of their bottom, the conduction bands have minima at a point near k = (0.33, 0, 0) (2 valleys), at the zone-boundary point k = (0, 0.5, 0.5) (one valley, shared by 2 bands, 0.10 eV higher) and at a point near k = (0.06, 0, 0) (2 valleys, 0.16 eV higher). Here k is in the reciprocal axes of the conventional cell. Valleys with a barrier of under 15 meV between them count as one. Where two bands cross, the interpolation can make the crossing look like a valley.", "The sums count the calculated bands' states within 1.2 eV of the band edges, with BoltzTraP2's limit on the Fermi function's argument (fd._FD_XMAX) set to 60. For the second set, our script finds the mean squared velocity at each energy in bins of 0.005 meV, on up to eight randomly shifted k-meshes.", "BoltzTraP2 interpolated the bands from 2,207 k-points that symmetry leaves distinct, and misses further points near the edges by about 3 meV. The crystal's lattice planes lie up to 8.4 Å apart, so each k-point near a band edge was put on a line of 16 across the zone, at right angles to those planes. As a check, the sums were repeated with lines of half as many, and with a Fourier series that is smoother from one line to the next, and on a coarser mesh of the interpolated bands, each time with other random shifts. That changes the given tables of Seebeck coefficients and conductivities by 5% or less, with a coefficient's size taken as at least 86 μV/K and at most 500. Any that it changes by over 5%, or doesn't give, is null, as is an axis's coefficient wherever its conductivity is. So is any mass or power factor that rests on one, or itself changes by over 10%, or whose best doping isn't settled.", "If the real crystal has a gap, even HSE06 may leave it too narrow or closed, since the structure was relaxed without one, which can move the bonds that set it.", "The undoped crystal's own electrons and holes change the coefficient by 10 μV/K or more up to 10²⁰ per cm³ at 300 K, up to 10²⁰ at 600 K and up to 10²⁰ at 900 K, and the second set's often at heavier doping and lower temperature too. Those values hang on the overlap, and on giving electrons and holes the same relaxation time.", "The undoped values hang on the overlap, and the coefficient above all on the assumption that electrons and holes have the same relaxation time. At 300, 600 and 900 K the two sets disagree even in its sign, so the bands alone don't settle it.", "The highest power factor is sought among the dopings of 10¹⁷ to 10²¹ per cm³ that give the coefficient the carriers' own sign, and leave the Fermi level within 0.5 eV of the overlap. At 900 K it is still rising at one of those limits. At 300, 600 and 900 K its coefficient is under 100 μV/K in size, so the carriers' own conduction of heat would leave a poor thermoelectric."]}, "run_times": {"this_property": ["r²SCAN+SOC single point with band energies, 11 runs (12 atoms, 168 k-points): from 24 s (bands at 8 k-points) to 89 s (bands at 84 k-points) on 16 vCPUs, summing to 9.4 min.", "Gaussian-process model of a hybrid's correction to the bands, 4 runs: 1 to 3 s each on 4 vCPUs (AMD EPYC), summing to 9 s.", "HSE06+SOC single point with band energies, 6 runs (12 atoms, 18 k-points, light settings): from 88 s to 1.9 min (both of those: bands at 6 k-points) on 32 vCPUs, summing to 10 min.", "r²SCAN+SOC single point with band energies, 19 runs (12 atoms, 168 k-points): from 54 s to 2.8 min (both of those: bands at 85 k-points) on 16 vCPUs (Intel Xeon), summing to 29 min.", "BoltzTraP2, band interpolation and Boltzmann transport, 4 runs (12 atoms, 9 bands): from 41 s to 88 s (both of those: 2,207 irreducible k-points) on 4 vCPUs, summing to 4.5 min.", "BoltzTraP2, band interpolation and search for valleys (12 atoms, 9 bands, 609 irreducible k-points): 13 s on 4 vCPUs (Intel Xeon).", "Together these used 16 vCPU-hours."]}}